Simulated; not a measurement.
{"formula": "Hf3Zr2Pt3", "space_group": "P6_3/mcm", "property": "orbital make-up of the electronic states", "method": {"name": "r²SCAN, with Löwdin's projections of the states", "program": "our DFT code", "known_error": "In our tests on 61 crystals, our DFT code and VASP agreed within 0.05 eV on a centre and 1 point on a share nine times in ten, but another choice of orbitals often changes a share by 10 to 60% of itself, and typically moves a centre by 0.1 eV, or by 0.3 for an early metal's d and 0.7 for a metal's p."}, "notes": ["Our DFT code projects the states on free atoms' orbitals, made orthogonal by Löwdin's method, and our own script averages over energy, so counts and shares are approximate.", "A shell's centre is the mean energy of the middle 80% of its filled states, over all its element's atoms, and its marks are the means around their 10% and 90% points. Its count includes its share of the bonds, so a formally empty shell has one too.", "Energies are from the Fermi level, and states are counted down to −12 eV, or −17 for Hf 5d and Zr 4d. A shell may have gaps between its marks, so its centre is a mean and needn't be a level. Weight in a distant band can pull a mark far out, and the centre too.", "Densities of states are of both spins, and are converged to about 5%, except beside narrow peaks and in dips. Those at the Fermi level are averaged over about 0.1 eV, so beside a steep edge they take in its tail.", "The rest of the states lies in shells that aren't named, such as most elements' outer s, or in no orbital, as between the atoms. Most metals' empty p shells aren't projected on, so their neighbours' counts and shares take in part of that weight.", "These states are calculated without spin–orbit coupling, which would split Hf 5d and Pt 5d."], "structure": {"cell": {"a": 8.217, "c": 5.325}, "sites": [["Hf", "6g", 0.2434, 0, 0.25], ["Zr", "4d", "1/3", "2/3", 0], ["Pt", "6g", 0.6076, 0, 0.25]], "relaxed_in": "r²SCAN", "starting_structure": "a calculated one, made by putting other elements into a structure from the Materials Project or the Crystallography Open Database and relaxing it with the learned potential PET-OMat"}, "values": {"filled_shells": {"Hf 5d": {"electrons_per_atom": 2.9, "centre_eV": -2.35, "lower_mark_eV": -5.1, "upper_mark_eV": -0.3}, "Zr 4d": {"electrons_per_atom": 3.2, "centre_eV": -2.23, "lower_mark_eV": -5.3, "upper_mark_eV": -0.2}, "Pt 5d": {"electrons_per_atom": 8.8, "centre_eV": -4.18, "lower_mark_eV": -5.2, "upper_mark_eV": -2.9}}, "states_at_the_fermi_level_per_eV_per_atom": 0.66, "mean_states_per_eV_per_atom_in_ranges_from_the_fermi_level": {"−1.5 to 0 eV": 0.79, "−0.3 to 0 eV": 1.05, "0 to 0.3 eV": 0.57, "0 to 1.5 eV": 0.92}, "shares_at_the_fermi_level_percent": {"Zr 4d": 37, "Hf 5d": 33, "Pt 5d": 10, "the rest": 21}, "states_at_the_fermi_level_per_eV_per_atom_of_its_element": {"Hf 5d": 0.58, "Zr 4d": 0.97, "Pt 5d": 0.18}}, "ground_state": {"method": "r²SCAN", "program": "our DFT code", "energy_above_hull_meV_per_atom": 23, "magnetic_order": "none"}, "notes_on_the_results": {"notes": ["Within 1.5 eV of the Fermi level the density of states, per eV and atom and averaged over about 0.1 eV, is highest (1.44) at +1.10 eV. It stays above half of that from +0.28 to +1.48 eV. Within 1.5 eV of the Fermi level it is lowest (0.51) at +0.10 eV."]}, "run_times": {"this_property": ["Our DFT code, r²SCAN single point with density of states (16 atoms, 175 k-points, 1,053-point k-mesh for the density of states): 48 s on 16 vCPUs (Intel Xeon)."]}}